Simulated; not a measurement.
{"formula": "GaAl2P3", "space_group": "Cc", "property": "point defect", "of": {"defect": "C on P's site", "site": ["P", "4a", 0.3752, 0.2503, 0.6251]}, "method": {"name": "HSE06 supercell at one k-point, with the atoms held where r²SCAN left them after a search in PBEsol, and corrected for its size", "program": "VASP 6.6.1, with our DFT code for the band gap and the permittivities, and pydefect 0.10.1 for the correction", "known_error": "Only two deep acceptors' levels were checked, which were 0.06 and 0.13 eV deeper than measured."}, "notes": ["Charges from +1 to −1 were calculated, in a supercell of 48 atoms whose images lie 10.2 Å apart. There, at one mean-value k-point, away from Γ, VASP relaxed twelve defect structures with PBEsol, and then, with r²SCAN, the best at each charge that the defect held. A relaxation stops, often at its first step in the second functional, once it is predicted to gain under 4 meV more in the first or 8 meV in the second, and that gain is counted. One that runs out of steps may have up to 50 meV left. The size correction (after Kumagai and Oba) uses a static permittivity of 10.1. Of three sites it is on the one that is lowest at a charge of −1, by 0.01 and 0.16 eV in PBEsol. Its other charges were started only there, and on another site its levels may differ.", "Only the nearest neighbours are listed, so longer bonds may be left out.", "A shallow level's depth isn't the hybrid's own, since the model takes its mass and permittivity from the study in r²SCAN.", "The remaining notes are on the crystal's structure and ground state.", "The gap in r²SCAN is typically 20 to 30% too narrow, by our tests."], "caution": "Some of these results are doubtful; see the notes after them.", "structure": {"cell": {"a": 6.702, "b": 11.606, "c": 6.701, "beta": 109.48}, "sites": [["Ga", "4a", 0, 0.083, 0], ["Al", "4a", 0.0002, 0.2499, 0.5001], ["Al", "4a", 0.4996, 0.0834, 0.5], ["P", "4a", 0.3749, 0.4168, 0.1252], ["P", "4a", 0.3752, 0.2503, 0.6251], ["P", "4a", 0.3749, 0.0834, 0.125]], "relaxed_in": "r²SCAN", "starting_structure": "a calculated one from the Alexandria database"}, "values": {"host_band_gap_eV": 2.29, "stable_charges": [0, -1], "transition_levels": [{"charges": "0/-1", "above_valence_band_eV": 0.08, "below_conduction_band_eV": 2.21, "kind": "shallow acceptor"}]}, "ground_state": {"method": "r²SCAN", "program": "our DFT code", "energy_above_hull_meV_per_atom": 3, "magnetic_order": "none"}, "notes_on_the_results": {"notes": ["VASP then ran HSE06 on two of the defect's structures and on the perfect cell, with the atoms held. Those are the states that were stable in r²SCAN or might become so, and the hybrid hasn't tested any other charge. The valence-band top is the perfect cell's highest level, moved by r²SCAN's step from its k-point to the true top, and the gap of 2.3 eV is HSE06's by our DFT code.", "As the Fermi level rises through the gap, the defect's charge goes from 0 to −1. (0/−1) is shallow: no deeper state of its hole was found, and a hydrogen-like model with a calculated band mass of 0.6 free-electron masses binds it by roughly 0.08 eV. No positive state was found to be stable in the gap.", "Counting from the valence-band top, the study from r²SCAN's energies, in the same gap, has (0/−1) shallow, about 0.08 eV from the valence-band top by a hydrogen-like model.", "At a charge of −1, it has 3 Al at 2.01 Å and 1 Ga at 2.05 Å, where P had 1 Ga at 2.37 Å and 3 Al at 2.37 Å.", "In HSE06 some of the charge is in a band at a charge of 0, so that state is left out.", "These further numbers aren't settled. A state at a charge of 0 isn't counted, since some of the charge is in a band. If it is counted, then by HSE06's own states, at 0 and −1, (0/−1) lies 0.32 eV above the valence-band top. The energy of so spread a hole depends on the cell. At its one k-point, the perfect crystal's highest filled level lies 0.08 eV below the valence-band top, and the hole gains up to 0.13 eV by exchange with itself."]}, "run_times": {"this_property": ["Our DFT code, r²SCAN single point (12 atoms, 36 k-points): 8 s on 4 vCPUs (AMD EPYC).", "Our DFT code, HSE06 single point with band energies (12 atoms, 36 k-points, bands at 2 k-points): 63 s on 16 vCPUs (AMD EPYC).", "Our DFT code, r²SCAN single point with band energies (12 atoms, 84 k-points, bands at 4 k-points): 11 s on 4 vCPUs (AMD EPYC).", "Our DFT code, r²SCAN DFPT Γ-point phonons, permittivity and Born charges with their ground state (12 atoms, 4×4×4 k-mesh, 6×6×6 k-mesh for the density and further k-points of its own for the field's response): 83 s on 16 vCPUs (AMD EPYC).", "pydefect, finite-size charge corrections, 12 runs: 2 to 3 s each on 4 vCPUs, summing to 25 s.", "Its runs, timed or not, include those on the perfect crystal, and the semilocal search for the defect's structures."]}}